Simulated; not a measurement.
{"material": "amorphous La₂Si₂O₇", "defect": "interstitial Mg", "method": "These results are calculated by density functional theory, in the hybrid HSE06 unless a key names another functional. The film is modelled by 6 periodic cells, with no surface, which were chosen from 8 for a low energy, a wide gap and few dangling bonds. First the learned potential PET-MAD-S 1.6 quenched them from the melt at about 70 K/ps, with springs to keep hot anions from pairing. r²SCAN then aged each by keeping whichever of over 100 local disturbances lowered it, and r²SCAN+rVV10 relaxed it to zero stress. Plain r²SCAN then relaxed its atoms once more. Each site is a random hollow of a cell. The film only relaxes about the defect, and isn't melted or annealed with it, so an impurity that was there during growth may be bonded otherwise. The search can move the defect by a bond or more, and to another place at each charge. Our plane-wave PAW DFT code relaxed each charge at fixed volume and spin, first in r²SCAN (500 eV) from distorted starts and from the neighbouring charges' structures, and then in HSE06 (450 eV) from the best of those, at Γ. Spin–orbit coupling and zero-point motion are left out. Charged cells have Kumagai and Oba's correction, and vertical levels that of Gake et al., both in our own code, with the film's dielectric constants from perturbation theory in r²SCAN, at Γ in one to three of its cells.", "known_error": "In our tests, mostly on vacancies, H and main-group guests in oxides and nitrides, a site's thermodynamic level in HSE06 moved by 0.05 eV in VASP at the same structures (root mean square), by 0.2 in a cell four times as large, and by 0.2 with 60% more starts, which moved a mean of six sites by 0.1. Most hardly moved, and a few by 1 eV or more. Those starts moved HSE06's vertical levels by 0.4 eV, and formation energies in both HSE06 and r²SCAN by 0.2, apart from two sites in Si₃N₄. Where we compared them, HSE06's gaps of such cells lay from about 1.5 eV under measured ones (SiO₂ and AlN) to about 1 over (Nb₂O₅), so whether a level near an edge is in a real film's gap isn't settled.", "check_against_measurements": "In HSE06, eleven vertical levels in amorphous oxides were 0.9 eV from measured absorption, photoemission and detrapping energies (root mean square), which misses our bar of 0.6, though an absorption also has the attraction that these leave out. The error in a change was 1.2 eV, against 2.1 for predicting none. HSE06's thermodynamic levels in two silicate glasses failed against redox potentials in melts: under 80% of pairs were in order, and changes were worse than predicting none. A melt compensates each charge and these cells don't, and the errors follow the defect's charge, by about 1 eV for each unit.", "definitions": "A level is the Fermi level at which two relaxed charges are equal in energy, whatever barrier lies between them. A vertical level keeps the atoms of its first charge, and has no attraction between electron and hole. Each method's edges are its own highest filled and lowest empty levels of the same cell with nothing added. They can be tail states, and they and the film's own traps can lie on the miscoordinated atoms that a fast quench leaves. U is the level at which a charge gains an electron less that at which it loses one. It is given only at sites where every carrier is on or beside the defect, and the spin on the Mg changes in both steps with no bond between anions made or broken, so its mean needn't be the difference of the mean levels. A carrier counts as spread if under about half of it lies in a sphere of 15 atoms' volume. So small a cell can't hold a shallow, hydrogen-like state. A state with no unpaired electron is spin-restricted. Each method has its own state of each charge, which is the lowest that it found, except that one with a spread carrier has to be 0.7 eV lower to count, and one with a carrier trapped elsewhere 0.5 eV. Charges that weren't tried can be lower, as the film itself can trap further carriers. A bond is any contact within 0.45 Å of the covalent radii's sum that no third atom bridges at over 80°. Formation energies have the Fermi level at the method's own valence edge, and exchange atoms with hcp Mg. They leave out what the glass itself gained, where undoing the defect shows a gain. If the Mg held all the change, its formal valence would be the charge. An atom's spin or share is that in its Voronoi cell.", "charges_tried": ["+2", "+1", "0"], "site": "2 of 6", "place_angstrom": [3.57, 6.0, 3.47], "the_host_cells_atoms_by_number_of_bonds_in_r2scan": {"La": {"6": 3, "7": 6, "8": 11}, "O": {"2": 3, "3": 46, "4": 21}, "Si": {"4": 20}}, "structure_before_relaxing_made_from_the_r2scan_host": {"lattice_angstrom": [[11.827, -0.189, -0.436], [-0.199, 11.083, 0.387], [-0.418, 0.364, 11.994]], "positions_angstrom": {"La1": [1.03, 6.84, 3.81], "La2": [10.43, 5.67, 6.01], "La3": [8.43, 5.66, 9.57], "La4": [3.99, 1.27, 1.88], "La5": [2.91, 9.39, 6.31], "La6": [5.82, 4.3, 0.14], "La7": [7.05, 10.59, 5.03], "La8": [8.84, 6.11, 2.24], "La9": [1.8, 6.75, 9.69], "La10": [2.69, 10.22, 9.88], "La11": [7.77, 9.98, 1.3], "La12": [11.55, 1.12, 1.29], "La13": [2.99, 3.25, 8.86], "La14": [9.23, 2.0, 6.92], "La15": [5.1, 6.84, 8.0], "La16": [2.03, 3.06, 4.61], "La17": [10.99, 10.38, 5.57], "La18": [5.8, 3.87, 4.61], "La19": [10.89, 8.59, 11.68], "La20": [8.29, 9.49, 8.28], "O21": [2.77, 7.09, 5.68], "O22": [8.95, 10.99, 6.29], "O23": [1.11, 5.15, 5.8], "O24": [4.07, 0.0, 7.26], "O25": [2.17, 2.31, 6.85], "O26": [2.13, 4.99, 2.81], "O27": [11.23, 2.18, 9.66], "O28": [1.05, 8.43, 1.99], "O29": [6.11, 4.75, 8.75], "O30": [0.45, 8.97, 9.79], "O31": [10.27, 4.05, 8.0], "O32": [6.45, 2.63, 1.75], "O33": [5.21, 0.39, 9.42], "O34": [1.73, 1.18, 9.04], "O35": [5.89, 10.26, 2.7], "O36": [4.79, 6.58, 1.01], "O37": [1.58, 9.41, 4.34], "O38": [9.56, 0.3, 8.83], "O39": [3.09, 4.09, 12.76], "O40": [-0.1, 6.92, 8.24], "O41": [9.83, 8.36, 1.66], "O42": [7.16, 8.4, 6.33], "O43": [2.78, 8.4, 11.36], "O44": [4.95, 7.71, 3.37], "O45": [5.21, 2.36, 7.78], "O46": [7.23, 3.42, 6.64], "O47": [10.95, 10.37, 3.06], "O48": [11.35, 2.41, 3.29], "O49": [6.78, 0.2, 7.2], "O50": [1.0, 4.36, 9.55], "O51": [6.89, 7.72, 9.32], "O52": [4.47, 0.16, -0.29], "O53": [9.88, 7.75, 9.54], "O54": [4.22, 6.35, 10.51], "O55": [8.41, 6.4, 4.69], "O56": [9.17, 1.73, 11.07], "O57": [7.08, 7.73, 1.85], "O58": [10.85, 7.92, 4.13], "O59": [8.65, 9.45, 3.68], "O60": [6.31, 5.38, 2.65], "O61": [6.08, 6.04, 5.99], "O62": [8.91, 3.49, 2.67], "O63": [4.16, 2.32, 3.9], "O64": [11.52, 1.29, 6.61], "O65": [6.67, 1.3, 11.32], "O66": [3.29, 8.36, 8.47], "O67": [7.57, 3.89, 11.29], "O68": [4.69, 9.82, 4.89], "O69": [1.9, 2.44, 2.27], "O70": [10.53, 5.81, 0.51], "O71": [3.0, 5.49, 7.84], "O72": [7.98, 9.22, 11.2], "O73": [10.54, 4.64, 10.42], "O74": [7.57, 2.56, 9.08], "O75": [4.69, 2.82, 10.55], "O76": [8.45, 6.34, 7.27], "O77": [5.42, 8.64, 11.3], "O78": [10.81, 5.09, 3.42], "O79": [3.41, 9.66, 2.52], "O80": [0.43, 6.75, 11.61], "O81": [10.78, 11.03, 11.55], "O82": [7.37, 1.86, 4.06], "O83": [1.22, 10.73, 7.26], "O84": [10.42, 8.93, 7.3], "O85": [7.2, 6.57, 11.58], "O86": [9.87, 3.5, 5.2], "O87": [1.48, 11.13, 2.13], "O88": [0.69, 4.02, 0.8], "O89": [3.65, 4.54, 5.53], "O90": [8.69, 1.0, 1.83], "Si91": [10.1, 8.98, 3.14], "Si92": [1.76, 9.68, 2.75], "Si93": [4.15, 7.63, 11.54], "Si94": [7.51, 6.82, 5.98], "Si95": [6.5, 3.36, 8.05], "Si96": [2.63, 5.58, 6.24], "Si97": [6.91, 8.04, 10.94], "Si98": [-0.56, 5.61, 12.13], "Si99": [1.21, 1.16, 7.49], "Si100": [10.27, 0.93, 10.11], "Si101": [11.28, 3.74, 9.22], "Si102": [10.29, 3.56, 3.65], "Si103": [7.83, 2.18, 2.52], "Si104": [4.75, 9.32, 3.36], "Si105": [7.74, 2.42, 10.74], "Si106": [2.14, 3.92, 1.61], "Si107": [5.8, 6.87, 2.28], "Si108": [11.1, 8.06, 8.48], "Si109": [5.38, 0.68, 7.8], "Si110": [5.1, 1.28, 10.8], "Mg111": [3.57, 6.0, 3.47]}}, "gap_in_hse06_ev": 5.89, "gap_in_r2scan_ev": 4.62, "levels": [{"charges": "+2/+1", "above_valence_edge_in_hse06_ev": 4.98, "below_conduction_edge_in_hse06_ev": 0.91, "above_valence_edge_in_r2scan_ev": 4.08, "notes_on_hse06": ["Here a carrier lies mainly on the film's atoms beyond the defect's first neighbours at charge +1, in a trap that the film has anyway or that the defect made."]}, {"charges": "+1/0", "above_valence_edge_in_hse06_ev": 4.65, "below_conduction_edge_in_hse06_ev": 1.25, "above_valence_edge_in_r2scan_ev": 3.86, "notes_on_hse06": ["Here a carrier lies mainly on the film's atoms beyond the defect's first neighbours at charge +1, in a trap that the film has anyway or that the defect made."]}, {"charges": "+2/0", "above_valence_edge_in_hse06_ev": 4.82, "below_conduction_edge_in_hse06_ev": 1.08, "above_valence_edge_in_r2scan_ev": 3.97}], "vertical_levels": [{"from_charge": "0", "to_charge": "+1", "above_valence_edge_in_hse06_ev": 2.28, "below_conduction_edge_in_hse06_ev": 3.62}], "gained_by_the_glass_itself_in_hse06_ev": 0.04, "gained_by_the_glass_itself_in_r2scan_ev": 0.11, "states_in_hse06": [{"charge": "+2", "unpaired_electrons": 0, "lowest_of_the_charges_tried_at_fermi_levels": "below 4.82 eV", "formation_energy_in_r2scan_ev": -7.27, "correction_included_in_hse06_ev": 0.7, "bonds_of_the_added_Mg": "O at 1.92, O at 1.96, O at 2.06, O at 2.06, O at 2.10 Å", "unpaired_electrons_tried_in_either_method": [0], "starts": {"HSE06": 1, "r²SCAN": 7}, "largest_force_ev_per_angstrom": 0.041, "relaxed_positions_of_atoms_that_moved_over_0.15_angstrom": {"La1": [0.95, 6.77, 3.28], "La2": [10.65, 5.97, 5.81], "La3": [8.83, 5.79, 9.54], "La4": [3.68, 1.32, 1.65], "La5": [2.7, 9.38, 6.33], "La6": [5.96, 4.22, -0.1], "La8": [8.98, 6.16, 2.43], "La9": [1.62, 6.71, 9.78], "La14": [9.3, 2.22, 7.16], "La15": [4.97, 6.81, 8.18], "La17": [10.78, 10.84, 5.47], "La18": [5.84, 3.39, 4.42], "La19": [10.61, 8.65, 11.6], "La20": [8.29, 9.65, 8.26], "O21": [3.46, 7.1, 6.02], "O22": [8.78, 11.3, 6.41], "O23": [1.27, 5.62, 5.61], "O24": [3.89, -0.23, 7.38], "O25": [2.01, 2.72, 6.81], "O26": [2.57, 5.03, 2.99], "O27": [11.56, 1.88, 10.11], "O28": [0.98, 8.67, 1.71], "O29": [5.67, 4.53, 8.59], "O31": [10.23, 3.89, 8.91], "O32": [6.73, 2.96, 1.77], "O34": [1.87, 1.12, 8.78], "O36": [4.89, 6.4, 1.0], "O37": [1.63, 8.99, 4.17], "O38": [9.72, 0.33, 8.87], "O39": [3.4, 4.05, 12.89], "O40": [-0.11, 7.11, 8.18], "O41": [9.67, 8.45, 1.62], "O42": [7.56, 8.44, 6.29], "O43": [2.75, 8.23, 11.45], "O44": [4.75, 7.76, 3.29], "O45": [5.05, 2.14, 7.66], "O46": [7.07, 3.29, 6.54], "O48": [11.35, 2.21, 3.57], "O49": [6.54, -0.08, 7.14], "O50": [1.06, 4.26, 9.97], "O53": [9.8, 8.09, 9.31], "O56": [9.14, 1.81, 10.92], "O57": [7.08, 7.56, 1.98], "O58": [10.73, 7.67, 3.82], "O59": [8.72, 9.57, 3.74], "O60": [5.89, 5.51, 3.26], "O61": [6.17, 6.27, 6.13], "O62": [9.06, 3.45, 2.86], "O63": [4.0, 2.2, 3.76], "O64": [11.47, 1.43, 6.77], "O66": [3.06, 8.3, 8.59], "O67": [7.61, 3.94, 10.99], "O68": [4.55, 9.77, 4.92], "O69": [1.64, 2.87, 1.94], "O70": [11.07, 5.96, 1.02], "O71": [2.79, 5.45, 7.9], "O73": [10.98, 3.98, 11.49], "O74": [7.37, 2.41, 8.94], "O76": [8.65, 6.2, 7.25], "O77": [5.42, 8.47, 11.28], "O78": [11.01, 4.94, 3.5], "O79": [3.35, 9.82, 2.46], "O80": [-0.62, 6.55, 10.97], "O81": [10.49, 10.95, 11.82], "O82": [7.38, 1.67, 3.88], "O83": [1.23, 11.25, 6.57], "O84": [10.62, 9.21, 7.14], "O85": [7.46, 6.6, 11.53], "O86": [10.01, 3.65, 5.42], "O87": [1.43, 11.3, 2.43], "O88": [1.62, 5.3, 0.64], "O89": [3.77, 4.66, 5.5], "O90": [8.84, 1.07, 1.69], "Si94": [7.69, 6.83, 6.07], "Si95": [6.29, 3.22, 7.92], "Si98": [-0.4, 5.69, 12.31], "Si99": [1.23, 1.36, 7.3], "Si101": [11.44, 3.5, 9.92], "Si102": [10.39, 3.48, 3.87], "Si103": [7.99, 2.2, 2.46], "Si104": [4.62, 9.41, 3.36], "Si105": [7.71, 2.42, 10.57], "Si106": [2.48, 4.23, 1.58], "Si108": [11.13, 8.31, 8.36], "Si109": [5.23, 0.49, 7.8], "Mg111": [4.8, 6.35, 4.79]}}, {"charge": "+1", "unpaired_electrons": 1, "carriers": "some trapped elsewhere in the film", "formation_energy_in_r2scan_ev": -3.19, "correction_included_in_hse06_ev": 0.31, "bonds_of_the_added_Mg": "O at 1.93, O at 1.96, O at 2.00, O at 2.05, O at 2.12 Å", "atoms_with_most_spin": [{"atom": "La8", "spin": 0.3, "from_the_added_atom_angstrom": 4.9, "bonds": "O at 2.39, O at 2.50, O at 2.56, O at 2.57, O at 2.66, O at 2.73, O at 2.77, O at 3.08 Å"}, {"atom": "La6", "spin": 0.25, "from_the_added_atom_angstrom": 5.3, "bonds": "O at 2.38, O at 2.38, O at 2.39, O at 2.57, O at 2.60, O at 2.62 Å"}], "other_minima": [{"uncorrected_energy_over_this_in_hse06_ev": 0.59, "unpaired_electrons": 1, "carriers": "on or beside the defect"}], "unpaired_electrons_tried_in_either_method": [1], "starts": {"HSE06": 3, "r²SCAN": 20}, "largest_force_ev_per_angstrom": 0.032, "relaxed_positions_of_atoms_that_moved_over_0.15_angstrom": {"La1": [0.89, 6.79, 3.29], "La2": [10.6, 6.0, 5.75], "La3": [8.92, 5.82, 9.51], "La4": [3.72, 1.3, 1.68], "La5": [2.67, 9.38, 6.32], "La6": [5.95, 4.21, 0.1], "La7": [6.98, 10.47, 5.13], "La9": [1.65, 6.73, 9.78], "La14": [9.29, 2.25, 7.14], "La15": [4.97, 6.82, 8.19], "La17": [10.77, 10.86, 5.45], "La18": [5.78, 3.36, 4.44], "La19": [10.52, 8.63, 11.62], "La20": [8.32, 9.69, 8.26], "O21": [3.41, 7.11, 6.0], "O22": [8.79, 11.3, 6.43], "O23": [1.22, 5.6, 5.61], "O24": [3.88, -0.25, 7.39], "O25": [2.01, 2.73, 6.81], "O26": [2.5, 5.03, 3.0], "O27": [11.57, 1.88, 10.17], "O28": [0.96, 8.66, 1.69], "O29": [5.53, 4.5, 8.51], "O31": [10.27, 3.88, 8.89], "O32": [6.58, 2.72, 1.85], "O34": [1.86, 1.13, 8.77], "O36": [4.85, 6.38, 1.03], "O37": [1.64, 9.0, 4.15], "O38": [9.71, 0.41, 8.86], "O39": [3.39, 4.01, 12.97], "O40": [-0.11, 7.12, 8.16], "O41": [9.65, 8.44, 1.66], "O42": [7.59, 8.46, 6.32], "O43": [2.86, 8.27, 11.42], "O44": [4.76, 7.73, 3.28], "O45": [5.05, 2.11, 7.63], "O46": [7.06, 3.31, 6.52], "O48": [11.29, 2.2, 3.56], "O49": [6.54, -0.12, 7.15], "O50": [1.09, 4.26, 9.97], "O53": [9.82, 8.12, 9.29], "O56": [9.13, 1.9, 10.91], "O57": [7.06, 7.6, 2.04], "O58": [10.8, 7.76, 3.94], "O59": [8.72, 9.58, 3.79], "O60": [5.79, 5.46, 3.33], "O61": [6.15, 6.32, 6.14], "O62": [8.98, 3.4, 2.83], "O63": [3.94, 2.18, 3.81], "O64": [11.47, 1.46, 6.75], "O66": [3.08, 8.3, 8.58], "O67": [7.56, 4.02, 10.99], "O68": [4.53, 9.73, 4.92], "O69": [1.59, 2.86, 1.94], "O70": [11.13, 5.98, 1.01], "O71": [2.75, 5.48, 7.91], "O72": [7.9, 9.49, 11.06], "O73": [10.97, 4.02, 11.46], "O74": [7.35, 2.48, 8.94], "O75": [4.58, 2.72, 10.59], "O76": [8.65, 6.19, 7.22], "O77": [5.57, 8.38, 11.37], "O78": [10.95, 4.93, 3.44], "O79": [3.36, 9.79, 2.44], "O80": [-0.57, 6.59, 10.96], "O81": [10.42, 10.96, 11.82], "O82": [7.4, 1.64, 3.98], "O83": [1.23, 11.28, 6.56], "O84": [10.66, 9.26, 7.15], "O85": [8.01, 6.91, 11.53], "O86": [9.96, 3.67, 5.39], "O87": [1.44, 11.28, 2.39], "O88": [1.66, 5.27, 0.6], "O90": [8.79, 1.0, 1.72], "Si93": [4.22, 7.47, 11.56], "Si94": [7.68, 6.85, 6.04], "Si95": [6.25, 3.22, 7.9], "Si97": [7.12, 8.09, 10.85], "Si98": [-0.36, 5.71, 12.28], "Si99": [1.23, 1.38, 7.29], "Si101": [11.46, 3.49, 9.92], "Si102": [10.32, 3.48, 3.83], "Si105": [7.69, 2.5, 10.56], "Si106": [2.44, 4.21, 1.6], "Si108": [11.17, 8.33, 8.35], "Si109": [5.22, 0.47, 7.81], "Mg111": [4.76, 6.36, 4.8]}}, {"charge": "0", "unpaired_electrons": 0, "carriers": "on or beside the defect", "lowest_of_the_charges_tried_at_fermi_levels": "above 4.82 eV", "formation_energy_in_r2scan_ev": 0.67, "bonds_of_the_added_Mg": "O at 1.96, O at 1.97, O at 1.99, O at 2.18, Si at 2.50, La at 3.17 Å", "other_minima": [{"uncorrected_energy_over_this_in_hse06_ev": 0.13, "unpaired_electrons": 0}, {"uncorrected_energy_over_this_in_hse06_ev": 0.58, "unpaired_electrons": 2, "carriers": "some trapped elsewhere in the film"}], "unpaired_electrons_tried_in_either_method": [0, 2], "starts": {"HSE06": 3, "r²SCAN": 30}, "largest_force_ev_per_angstrom": 0.019, "relaxed_positions_of_atoms_that_moved_over_0.15_angstrom": {"La1": [0.9, 6.81, 3.28], "La2": [10.57, 5.95, 5.74], "La3": [8.9, 5.82, 9.52], "La4": [3.79, 1.29, 1.7], "La5": [2.61, 9.39, 6.34], "La6": [5.94, 4.19, 0.11], "La7": [6.91, 10.51, 5.13], "La9": [1.65, 6.74, 9.82], "La10": [2.64, 10.16, 10.02], "La11": [7.52, 9.78, 1.38], "La12": [11.36, 1.16, 1.32], "La14": [9.24, 2.25, 7.1], "La15": [4.93, 6.81, 8.21], "La17": [10.73, 10.88, 5.44], "La18": [5.9, 3.61, 4.19], "La19": [10.49, 8.67, 11.62], "La20": [8.29, 9.68, 8.26], "O21": [3.37, 7.15, 6.06], "O22": [8.75, 11.3, 6.43], "O23": [1.18, 5.67, 5.61], "O24": [3.85, -0.27, 7.4], "O25": [1.96, 2.77, 6.81], "O26": [2.43, 5.02, 2.97], "O27": [11.55, 1.92, 10.08], "O28": [0.92, 8.72, 1.7], "O29": [5.45, 4.48, 8.47], "O31": [10.26, 3.92, 8.82], "O32": [6.56, 2.45, 1.69], "O34": [1.84, 1.12, 8.75], "O35": [5.8, 10.24, 2.86], "O36": [4.88, 6.33, 1.1], "O37": [1.57, 9.03, 4.18], "O39": [3.38, 4.01, 12.97], "O40": [-0.13, 7.11, 8.15], "O41": [9.59, 8.48, 1.64], "O42": [7.56, 8.46, 6.32], "O43": [2.87, 8.26, 11.48], "O44": [4.58, 7.78, 3.29], "O45": [5.01, 2.09, 7.63], "O46": [6.97, 3.34, 6.42], "O48": [11.31, 2.17, 3.57], "O49": [6.5, -0.13, 7.17], "O50": [1.07, 4.29, 9.94], "O52": [4.64, 0.01, -0.19], "O53": [9.81, 8.13, 9.28], "O56": [9.13, 1.96, 10.84], "O57": [6.98, 7.57, 2.21], "O58": [10.71, 7.68, 3.85], "O59": [8.7, 9.57, 3.84], "O60": [6.82, 5.05, 2.13], "O61": [6.1, 6.34, 6.17], "O62": [9.04, 3.27, 2.69], "O63": [4.05, 2.32, 3.75], "O64": [11.42, 1.47, 6.77], "O65": [6.69, 1.41, 11.19], "O66": [3.05, 8.31, 8.63], "O67": [7.55, 4.05, 10.91], "O68": [4.46, 9.8, 4.97], "O69": [1.56, 2.86, 1.91], "O70": [11.15, 6.0, 1.01], "O71": [2.71, 5.5, 7.92], "O72": [7.91, 9.44, 11.06], "O73": [10.94, 4.06, 11.4], "O74": [7.34, 2.54, 8.84], "O75": [4.51, 2.69, 10.61], "O76": [8.61, 6.19, 7.24], "O77": [5.58, 8.39, 11.45], "O78": [10.92, 4.89, 3.43], "O79": [3.29, 9.89, 2.49], "O80": [-0.58, 6.63, 10.95], "O81": [10.44, 11.0, 11.77], "O82": [7.42, 1.66, 3.94], "O83": [1.2, 11.33, 6.52], "O84": [10.66, 9.27, 7.14], "O85": [7.93, 6.85, 11.58], "O86": [9.87, 3.63, 5.32], "O87": [1.38, 11.34, 2.45], "O88": [1.66, 5.26, 0.55], "O89": [3.67, 4.7, 5.52], "O90": [8.79, 0.84, 1.69], "Si92": [1.63, 9.76, 2.72], "Si93": [4.23, 7.45, 11.68], "Si95": [6.19, 3.23, 7.8], "Si97": [7.09, 8.06, 10.88], "Si98": [-0.37, 5.73, 12.26], "Si99": [1.19, 1.4, 7.29], "Si101": [11.44, 3.52, 9.87], "Si102": [10.3, 3.43, 3.77], "Si103": [7.93, 1.98, 2.43], "Si104": [4.53, 9.37, 3.4], "Si105": [7.68, 2.52, 10.48], "Si106": [2.42, 4.2, 1.57], "Si107": [5.81, 6.44, 2.55], "Si108": [11.15, 8.33, 8.34], "Si109": [5.18, 0.46, 7.81], "Mg111": [4.7, 6.48, 4.79]}}]}